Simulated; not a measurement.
{"formula": "Ta6O13(TeO3)2", "space_group": "P6_3/m", "property": "point defect", "of": {"defect": "Ta on Te's site"}, "method": {"name": "r²SCAN+rVV10 supercell at one k-point, searched from several starting structures in PBEsol, relaxed in VASP, given its energies by single points in our DFT code, corrected for its size, and set against HSE06's band edges", "program": "VASP 6.6.1 for the supercells' structures, with our DFT code for their energies, our DFT code for the band edges and the permittivity, and pydefect 0.10.1 for the correction", "known_error": "This sort of defect wasn't checked systematically, but donors' levels deeper than 0.1 eV were 0.4 eV from measured ones on average, and anion vacancies' 0.6 eV; formation energies were 0.5 eV off for Schottky and Frenkel pairs, nearly all in halides, and a like calculation of neutral oxygen vacancies was 0.8 eV off. All those tests but the oxygen vacancies' had VASP's energies for the supercells, and not our DFT code's. The cells weren't relaxed again in our DFT code, which would usually change the energies only slightly. A capture's relaxation and emission peak are more sensitive to that."}, "notes": ["Charges from +1 to −1 were calculated, in a supercell of 162 atoms whose images lie 10.8 Å apart. There, at one mean-value k-point, away from Γ, VASP relaxed nine defect structures with PBEsol, and then, with r²SCAN+rVV10, the best at each charge that the defect held. A relaxation stops, often at its first step in the second functional, once it is predicted to gain under 4 meV more in the first or 8 meV in the second, and that gain is counted. One that runs out of steps may have up to 50 meV left. The size correction (after Kumagai and Oba) uses a static permittivity of 25 to 31 by axis.", "Only the nearest neighbours are listed, so longer bonds may be left out. In such a compound of Ta, HSE06's gap may be too wide as well as too narrow, and the levels' depths err with it. The edges' error also passes into the formation energies of charged states, and of those with a shallow or localised carrier.", "The remaining notes are on the crystal's structure and ground state.", "In a wide-gap oxide of Ti, V, Nb, Ta, Mo or W, the gap in r²SCAN+rVV10 is typically 0 to 15% below the measured edge of absorption, by our tests."], "caution": "Some of these results are doubtful; see the notes after them.", "values": {"host_band_gap_eV": 4.33, "stable_charges": [1, 0], "further_charges_may_be_stable": true, "transition_levels": [{"charges": "+1/0", "above_valence_band_eV": 4.11, "below_conduction_band_eV": 0.22, "kind": "electron localised at the defect"}], "formation_energy_with_fermi_level_at_valence_band_top_eV": {"+1": -1.49, "0": 2.62}, "formation_energy_with_fermi_level_in_mid_gap_eV": 0.68, "growth_for_these_energies": {"favours_the_defect": "most", "chemical_potentials_from_elements_at_0_K_eV": {"Ta": -6.62, "Te": 0.0}, "in_equilibrium_with": ["elemental Te", "solid Ta₂O₅ (structure by analogy)"]}, "opposite_growth": {"chemical_potentials_from_elements_at_0_K_eV": {"Ta": -8.23, "Te": -1.2}, "in_equilibrium_with": ["O₂ gas at 1000 K and 1 bar", "solid Ta₂Te₄O₁₃ (structure by analogy)"], "adds_to_formation_energy_eV": 0.42}, "unpaired_electrons": {"+1": 0, "0": 1}, "capture_of_a_carrier": {"charge_before": 0, "captures": "hole", "zero_phonon_line_eV": 4.11, "relaxation_energy_eV": 0.66, "mean_phonon_energy_meV": 88, "huang_rhys_factor": null, "classical_barrier_to_nonradiative_capture_eV": 4.49, "emission_peak_if_radiative_eV": 3.45, "emission_width_at_300_K_eV": 0.59}}, "structure": {"cell": {"a": 6.228, "c": 20.575}, "sites": [["Ta", "12i", 0.0015, 0.3615, 0.1588], ["Te", "4f", "1/3", "2/3", 0.5123], ["O", "4f", "1/3", "2/3", 0.1384], ["O", "4f", "1/3", "2/3", 0.6672], ["O", "6h", 0.036, 0.415, 0.25], ["O", "12i", 0.0007, 0.7536, 0.1567], ["O", "12i", 0.057, 0.6324, 0.561]], "relaxed_in": "r²SCAN+rVV10", "starting_structure": "a guess, made by putting other elements into another crystal's structure, and relaxing or resizing it with learned potentials"}, "ground_state": {"method": "r²SCAN+rVV10", "program": "our DFT code", "energy_above_hull_meV_per_atom": 0, "magnetic_order": "none"}, "notes_on_the_results": {"notes": ["Aligned by the mean electrostatic potential, HSE06's valence-band top lies 0.56 eV below r²SCAN+rVV10's, and its conduction-band bottom 0.33 eV above r²SCAN+rVV10's, whose gap is 3.44 eV with the supercell's settings. These values leave out spin–orbit coupling, which narrows the ground state's gap by 0.05 eV. Unless it is said below, a deep level stays put while those edges move, so its depth changes by that edge's shift.", "The formation energies and levels are from single points in our DFT code with r²SCAN+rVV10, at the same k-point, on the structures that VASP relaxed: the perfect cell's and the defect's at a charge of +1, and also as the trapped electron distorts it. The elements' energies are our DFT code's too, as the chemical potentials are. The structures, the spins, the orbitals that decide which states count and the relaxation that follows a capture are VASP's. So are r²SCAN's own gap and band edges above, and the energy by which the perfect crystal traps a carrier, which therefore compares only roughly with the energies here.", "At the level (+1/0) the electron is localised on a single Ta (one with 6 O neighbours). Its energy is taken from the orbital that it fills, in the distorted cell with that orbital empty, since r²SCAN would spread it out, and moves with the conduction-band bottom from r²SCAN to HSE06. It isn't known whether the defect can turn negative, since no starting structure put a second electron into the first one's distortion.", "At a charge of +1, it has 6 O at 1.88 to 2.28 Å, where Te had 3 O at 1.91 Å. At a charge of 0 the defect has the localised electron. 71% of its orbital is on one Ta. The Ta's 6 bonds to O, of 1.88 to 2.28 Å, change by between −0.01 and +0.07 Å.", "At a charge of 0 the defect can capture a hole from the valence-band top, which frees 4.11 eV. The atoms then move, by 2.8 amu^½ Å in mass-weighted distance, and give 0.66 eV to phonons, so the emission peaks at 3.45 eV. Of that relaxation, 0.19 eV is the correction for the cell's size, mostly for the ions' polarisation beyond it. The motion and its forces are only those within the cell. By the forces that set off that motion, the phonons' mean energy is 88 meV, and so the Huang–Rhys factor is 7.6. That makes the band 0.57 eV wide at half its height in the cold, and 0.59 eV at 300 K. The two states' parabolas cross 4.5 eV up, which is the classical barrier to capture without light. Any error in HSE06's gap passes into these energies. Stiff modes rule the phonons' mean energy, and far softer ones the atoms' motion, so that Huang–Rhys factor can't be trusted. This isn't the light of a transition within Ta's own d or f shells, which wasn't calculated. The hole is taken from its band's edge, though by this method it first traps itself in this crystal, by 0.63 eV, which would lower the zero-phonon line by as much. In our tests in GaN, this method's emission peaks were 0.15 to 0.9 eV too low.", "Where Ta has a partly filled d or f shell, its levels are less sure, since r²SCAN misplaces such a shell. At a charge of −1 the extra electrons spread widely from each of the search's usual starting structures that settled in PBEsol, whose conduction band lies too low. So three distorted starting structures were relaxed again at a k-point where that band lies 0.07 eV higher. None gave a settled structure with those electrons localised in the gap. A DX centre isn't ruled out.", "O₂ is taken as no richer than at 1000 K and 1 bar, and all else is at 0 K. With the Fermi level less than 1.49 eV above the valence-band top its energy is below zero, so it would form until it had pushed the Fermi level back."]}, "run_times": {"this_property": ["Our DFT code, r²SCAN single point, 2 runs (54 atoms): 13 s (32 k-points) and 17 s (72 k-points) on 16 vCPUs.", "Our DFT code, r²SCAN single point with band energies, 4 runs (54 atoms): from 15 s (50 k-points, bands at 4 k-points) to 25 s (32 k-points, bands at 25 k-points) on 16 vCPUs (AMD EPYC), summing to 86 s.", "Our DFT code, HSE06 single point with band energies (54 atoms, 9 k-points, bands at 3 k-points): 2.7 min on 32 vCPUs (AMD EPYC).", "Our DFT code, r²SCAN DFPT Γ-point phonons, permittivity and Born charges with their ground state (54 atoms, 32 k-points, further k-points of its own for the field's response): 5.2 min on 16 vCPUs (AMD EPYC).", "pydefect, finite-size charge corrections, 16 runs: 2 to 16 s each on 4 vCPUs, summing to 66 s.", "Our DFT code, r²SCAN+rVV10 single point, 3 runs (162 atoms, 1 k-point): from 2.1 min (charged cell) to 3.2 min on 4 vCPUs (Intel Xeon), summing to 7.8 min.", "Our DFT code, r²SCAN+rVV10 single point with band energies, 2 runs (54 atoms, 50 k-points): 53 s (bands at 13 k-points) and 2.8 min (bands at 4 k-points) on 4 vCPUs (Intel Xeon).", "Its runs, timed or not, include those on the perfect crystal, and any on an element, but not those behind its hull of competing phases."]}}